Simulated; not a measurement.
{"formula": "Si3N4", "space_group": "P6_3/m", "property": "point defect", "of": {"defect": "Cd on Si's site"}, "method": {"name": "DD-RSH-CAM supercell at one k-point, with the atoms relaxed from where r²SCAN left them after a search in PBEsol, and corrected for its size, with r²SCAN's changes of energy in a larger supercell of 168 atoms", "program": "VASP 6.6.1, with our DFT code for the band gap and the permittivities, and pydefect 0.10.1 for the correction", "known_error": "This sort of defect wasn't checked systematically, but donors' levels deeper than 0.1 eV were 0.4 eV from measured ones on average, and anion vacancies' 0.2 eV; those tests had no larger supercell and no relaxation in the hybrid. This method failed a later check on impurities of many sorts, though it would have passed without the cases in Ge. It missed 6 of 24 measured levels, and we allowed at most a fifth. With each missed one put at a band edge, it was off by 19% of the gap on average, and a guess of mid-gap by 28%. That leaves out 82 more, which it hadn't settled or hadn't been run for. Of the 17 in hosts other than Ge it missed 3, and was off by 14%, against that guess's 25%."}, "notes": ["No charge more negative than −2 was calculated, so any level at which this Cd takes electrons into its own s shell is missing. Each charge's spin was chosen at a k-point that splits degenerate levels, and in PBEsol unless another came close there, so a higher one may be the true one. Only the nearest neighbours are listed, so longer bonds may be left out.", "The remaining notes are on the crystal's structure and ground state.", "The gap in r²SCAN is typically 20 to 30% too narrow, by our tests."], "caution": "Some of these results are doubtful; see the notes after them.", "structure": {"cell": {"a": 7.606, "c": 2.906}, "sites": [["Si", "6h", 0.1755, 0.4061, 0.25], ["N", "2c", "1/3", "2/3", 0.25], ["N", "6h", 0.3303, 0.2991, 0.25]], "relaxed_in": "r²SCAN", "starting_structure": "a measured one from the Crystallography Open Database"}, "values": {"host_band_gap_eV": 6.92, "stable_charges": [1, 0, -1, -2], "further_charges_may_be_stable": true, "transition_levels": [{"charges": "+1/0", "above_valence_band_eV": 0.44, "below_conduction_band_eV": 6.48}, {"charges": "0/-1", "above_valence_band_eV": 1.51, "below_conduction_band_eV": 5.41}, {"charges": "-1/-2", "above_valence_band_eV": 2.28, "below_conduction_band_eV": 4.63}], "capture_of_a_carrier": {"charge_before": -1, "captures": "electron", "zero_phonon_line_eV": 4.63, "relaxation_energy_eV": 0.98, "mean_phonon_energy_meV": 92, "huang_rhys_factor": 10.7, "classical_barrier_to_nonradiative_capture_eV": 3.41, "emission_peak_if_radiative_eV": 3.65, "emission_width_at_300_K_eV": 0.73}}, "ground_state": {"method": "r²SCAN", "program": "our DFT code", "energy_above_hull_meV_per_atom": 0, "magnetic_order": "none"}, "notes_on_the_results": {"notes": ["Charges from +2 to −2 were calculated, in a supercell of 84 atoms whose images lie 9.6 Å apart. There, at one mean-value k-point, away from Γ, VASP relaxed 32 defect structures with PBEsol, and then, with r²SCAN, the best at each charge that the defect held. A relaxation stops, often at its first step in the second functional, once it is predicted to gain under 4 meV more in the first or 8 meV in the second, and that gain is counted. One that runs out of steps may have up to 50 meV left. The size correction (after Kumagai and Oba) uses a static permittivity of 7.7.", "VASP then relaxed the perfect cell and five of the defect's structures in DD-RSH-CAM, on the same lattice. The perfect cell's atoms moved by up to 0.01 Å, which gained 0.00 eV, and the defect's structures were given the same moves beforehand. The valence-band top is the perfect cell's highest level, moved by r²SCAN's step from its k-point to the true top. The gap of 6.92 eV is DD-RSH-CAM's by our DFT code on r²SCAN's structure, plus the 0.01 eV by which relaxing widened it at the cell's k-point. DD-RSH-CAM's share of exact exchange falls from 100% at short range to 25% at long range, which is the inverse of the crystal's electronic permittivity, and is half way between at 0.3 Å.", "With r²SCAN, VASP also relaxed the states that are stable or nearly so in a larger supercell, of 168 atoms whose images lie 13.2 Å apart, and corrected them likewise. That changed their energies by −0.05 eV at +1, −0.06 eV at 0, −0.02 eV at −1 and −0.04 eV at −2. DD-RSH-CAM wasn't run in that cell, and its energies at those charges are given the same changes.", "As the Fermi level rises through the gap, the defect's charge goes from +1 to 0, then −1, then −2. (+1/0) lies 0.44 eV above the valence-band top and 6.48 eV below the conduction-band bottom. (0/−1) lies 1.51 eV above the valence-band top and 5.41 eV below the conduction-band bottom. (−1/−2) lies 2.28 eV above the valence-band top and 4.63 eV below the conduction-band bottom.", "Counting from the valence-band top, the study from r²SCAN's energies, in HSE06's gap of 5.8 eV, has (0/−1) at 1.05 eV; (−1/−2) at 1.67 eV. That puts (0/−1) 4.72 eV and (−1/−2) 4.10 eV below HSE06's conduction-band bottom.", "At a charge of −2, it has 4 N at 2.08 Å, where Si had 4 N at 1.73 Å. At a charge of −1, with one unpaired electron and 73% of the atoms' spin on one N, it has 4 N at 2.05 to 2.16 Å, where Si had 4 N at 1.73 Å. At a charge of 0, with two unpaired electrons and 73% of the atoms' spin on two N, it has 4 N at 2.04 to 2.16 Å, where Si had 4 N at 1.73 Å. At a charge of +1, with three unpaired electrons and 74% of the atoms' spin on two N, it has 4 N at 2.10 to 2.35 Å, where Si had 4 N at 1.73 Å (of which 1 N is now 3.82 Å away), and lies 1.8 Å off the site.", "At a charge of +2 it can rearrange, but the best such structure that was found misses being stable by 0.54 eV where it comes nearest: it has 4 N at 2.08 to 2.52 Å, where Si had 4 N at 1.73 Å (of which 1 N is now 3.38 Å away), and lies 1.8 Å off the site, and one N atom has moved 1.4 Å off its site, and two N have formed a bond of 1.53 Å.", "The defect's own relaxation in DD-RSH-CAM gained 0.09 eV at +2, 0.50 eV at +1, 0.16 eV at 0, 0.03 eV at −1 and 0.01 eV at −2.", "At a charge of −1 the defect can capture an electron from the conduction-band bottom, which frees 4.63 eV. The atoms then move, by 1.4 amu^½ Å in mass-weighted distance, and give 0.98 eV to phonons, so the emission peaks at 3.65 eV. Of that relaxation, 0.25 eV is the correction for the cell's size, mostly for the ions' polarisation beyond it. The motion and its forces are only those within the cell. By the forces that set off that motion, the phonons' mean energy is 92 meV, and so the Huang–Rhys factor is 11. That makes the band 0.71 eV wide at half its height in the cold, and 0.73 eV at 300 K. The two states' parabolas cross 3.4 eV up, which is the classical barrier to capture without light. Any error in DD-RSH-CAM's gap passes into these energies. Stiff modes rule the phonons' mean energy, so the Huang–Rhys factor is a lower bound. This hybrid's light wasn't checked against measurement.", "In the study in r²SCAN, the last hole at a charge of +1 is bound hardly more deeply, if at all, than one that traps itself in the perfect crystal, which gains 0.16 eV with its self-interaction avoided. So it may belong or pass to the host, and that charge may not be stable.", "The functionals r²SCAN, HSE06 and DD-RSH-CAM agree that this defect can turn negative (an acceptor level), but not on whether it can also turn positive (a donor level): in r²SCAN and HSE06 it is stable at a charge of 0, −1 and −2; in DD-RSH-CAM at +1, 0, −1 and −2. A level counts here however deep it is, and needn't dope the crystal. Further charges may be stable in each. Of the levels that can be compared, (0/−1) differs most: r²SCAN, HSE06 and DD-RSH-CAM put it 18%, 14% and 22% of the way up their gaps, and differ by 8% of the gap. These results aren't independent: each hybrid starts from r²SCAN's structures and spins and tries no other charge, and r²SCAN takes HSE06's band edges.", "Across a series of dopants on Si's site in this crystal, r²SCAN, HSE06 and DD-RSH-CAM mostly agree on the trend of the levels that all three give as values. Among 17 dopants, 121 pairs of those levels have the same charges and lie at least 5% of the gap apart in some functional, and all three put 120 of these pairs in the same order. That leaves out any level that one of them doesn't settle, on which they may agree less. On whether a dopant can turn positive, negative, both or neither anywhere in the gap, they agree for 11 of the 12 whose stable charges all three give."]}, "run_times": {"this_property": ["Our DFT code, r²SCAN DFPT permittivity and Born charges with their ground state (14 atoms, 72 k-points, further k-points of its own for the field's response): 6 s on 16 vCPUs (Intel Xeon).", "Our DFT code, RPA@r²SCAN dielectric matrix at one q-point with its ground state (14 atoms, 3 k-points, 1,307 empty bands, 150 eV screening cutoff): 10 s on 16 vCPUs (AMD EPYC).", "Our DFT code, DD-RSH-CAM single point (14 atoms, 63 k-points): 14 s on 16 vCPUs (AMD EPYC).", "Our DFT code, DD-RSH-CAM's screened stand-in single point with band energies (14 atoms, 63 k-points, bands at 6 k-points): 41 s on 16 vCPUs (AMD EPYC).", "Our DFT code, r²SCAN single point (14 atoms, 72 k-points): 5 s on 4 vCPUs (AMD EPYC).", "Our DFT code, HSE06 single point with band energies (14 atoms, 63 k-points, bands at 6 k-points): 34 s on 16 vCPUs (AMD EPYC).", "Our DFT code, r²SCAN single point with band energies (14 atoms, 160 k-points, bands at 4 k-points): 6 s on 4 vCPUs (AMD EPYC).", "Our DFT code, r²SCAN DFPT Γ-point phonons, permittivity and Born charges with their ground state (14 atoms, 72 k-points, further k-points of its own for the field's response): 18 s on 16 vCPUs (AMD EPYC).", "pydefect, finite-size charge corrections, 36 runs: 2 to 4 s each on 4 vCPUs (AMD EPYC), summing to 98 s.", "Its runs, timed or not, include those on the perfect crystal, and the semilocal search for the defect's structures."]}}